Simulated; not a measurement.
{"what": "One Ar atom of 25 eV hits Si₀.₅Ge₀.₅(100), with OH on each dimer's Si and H on its Ge, on alternate sides of the row, along the normal, as an ion from a plasma would", "aimed_at": "point 1 of an evenly scattered sequence", "series": "Other records change one of the energy, the projectile, the angle, the aim and the surface.", "method": "Born–Oppenheimer dynamics on r²SCAN forces from plane-wave PAW DFT in VASP, at a cutoff of 400 eV, with the PAW files Si_GW, Ge_d, H_GW, O_GW_new and Ar_GW, the Γ point, Gaussian smearing of 0.08 eV and no dipole correction. Our script moved the atoms by velocity Verlet, with a varying time step. The slab was relaxed in r²SCAN, to forces of 0.04 eV/Å, and starts at rest, with no thermal or zero-point motion. The Ar arrives as a neutral atom with 25 eV far from the surface, and stands for an ion that has been neutralised on its way in. The atoms at the slab's back are on weak springs, with friction and a mass of at least 16 daltons, so that they take up the shock as a deep solid would. Atoms over 6.3 Å to the side of the first contact have a weaker friction, which takes up what would have spread sideways, unless the projectile has touched them or they're off their sites. Spin-polarised states are tried as atoms come loose. They're also tried every 70 steps while a bond is broken. From 166 fs on, up to 32 more trials come every four steps while a recoil of B, C, N, O, S, Se, Mo or W that has been torn from its bonds has no moment, or has come back with a high spin (when a lower one is tried), and up to 20 of them every ten steps while a bond is broken and there's no spin. A torn recoil counts as loose. If a trial's state is lower, and the atom or group that gains the moment is loose, that gets the difference back as motion, having been pulled back by too high a state. Otherwise the difference is lost. Whatever comes clear of the slab is taken out of the cell, and its energy is corrected for the rest of its way by calculating it and the slab apart. The run ends 60 fs after the last atom had 1 eV or was on its way out, or at a limit of time or steps. It goes on for up to 510 fs after the hardest collision while a halogen, or a projectile heavier than He, is driven in and most of the energy is potential, since it may then rebound. If a bond has changed, an atom other than H is over 2 Å from its place, or the slab has gained or lost an atom, it's then relaxed with its back held, which is a sudden quench.", "surface": "The slab was cut from the bulk crystal, with 7 atomic layers and an H-capped back. The lowest 2 layers and their H are held. The best arrangements from annealing with the learned potential PET-MAD-S were at most 0.01 eV lower in DFT. The alloy is one random arrangement, with each layer half Ge and every dimer Si–Ge, whereas Ge gathers at a real face. For this impact it was repeated sideways, to 2 times the area. The cell is Ge₅₆Si₅₆O₈H₄₈, over 245 Å², and 11.2 Å thick. Here only 64 atoms count as its back, and the rest are free.", "known_errors": "This is one trajectory, and no yield or mean. The first collision changes smoothly with the aim and the energy, but what leaves and what damage stays can change wholly with a shift of a few tenths of an Å, as a real surface's vibrations would bring. The surface is undamaged, where one under a plasma is soon disordered. The electrons stay in their ground state, so an ion's neutralisation energy and any heating of the electrons are left out. Along the part of its path that lies no more than 1 Å outside the slab, Lindhard and Scharff's formula puts the projectile's loss to them at 2.3 eV (9% of its energy), which is only a rough guide for so slow an atom. The usual cells' sizes and frictions were tested with the learned potential NEP89 and a ZBL repulsion, on 780 impacts of Ar at 25 to 75 eV on 13 surfaces, against cells of about 800 to 1,500 atoms, which for the amorphous ones were wider but no deeper. The projectile's fate was the same in 97%, and the energy that it kept differed by a mean 0.4% of the impact's. Where either cell lost an atom off its top, both lost as many in about 70%. The counts of broken bonds differed by 28% of their mean. This sort of impact hasn't been checked against measurements.", "doubts": ["Some of these results are doubtful; see the notes after them."], "depths": "Depths count down from the host's top, which is the highest atom of its own elements in the slab at rest, outside any loose molecule, and are negative above that. Bonds are judged by distance.", "first_atoms_near_the_line_of_flight_in_r²SCAN": [{"atom": "H", "depth_Å": -1.45, "off_the_line_by_Å": 0.71, "bonded_to": "1 Ge", "its_shortest_bond_Å": 1.54, "Bader_charge_e": -0.29}, {"atom": "Ge", "depth_Å": 0.0, "off_the_line_by_Å": 1.23, "bonded_to": "2 Ge, 1 Si and 1 H", "its_shortest_bond_Å": 1.54, "Bader_charge_e": 0.2}, {"atom": "Ge", "depth_Å": 1.22, "off_the_line_by_Å": 1.94, "bonded_to": "3 Ge and 1 Si", "its_shortest_bond_Å": 2.39, "Bader_charge_e": -0.15}, {"atom": "Si", "depth_Å": 3.93, "off_the_line_by_Å": 1.55, "bonded_to": "3 Ge and 1 Si", "its_shortest_bond_Å": 2.36, "Bader_charge_e": 0.27}], "the_hardest_collision": {"about": "The step with the greatest force on the projectile, before anything had left. Its potential energy counts from the slab at rest and the projectile far away, and is a single point in each method on r²SCAN's structures. ", "fs": 37.8, "depth_Å": -0.74, "nearest_atom": "Ge", "distance_Å": 1.93, "r²SCAN_force_eV_per_Å": 11.5, "the_projectile's_kinetic_energy_eV": 13.41, "potential_energy_eV": {"r²SCAN": 8.42, "r²SCAN+rVV10": 8.22, "PBEsol": 7.55, "RPBE": 8.73}, "the_methods'_spread": "1.18 eV, which is 5% of the impact's energy"}, "afterwards": {"about": "The slab was relaxed in r²SCAN to forces of 0.06 eV/Å, which can leave a few tenths of an eV of strain. The lasting energy is that of this slab, and of each atom or group that was taken out, relaxed and at rest, over the untouched slab's and the free projectile's. The other methods' are single points on r²SCAN's structures. One k-point couples the damage to its periodic images, so each method's value includes +0.00 eV, by which a shifted 2×2 mesh changes r²SCAN's on the same structures.", "lasting_energy_eV (negative is downhill)": {"r²SCAN": 1.7, "r²SCAN+rVV10": 1.67, "PBEsol": 1.79, "RPBE": 1.52}, "methods_on_its_sign": "they agree", "starting_places_with_no_like_atom_within_1_Å": "2 H", "the_projectile's_place": "1.52 0.36 3.45"}, "starting_structure": {"about": "36 atoms at and beneath the first contact, relaxed in r²SCAN. All places are in Cartesian Å, with x and y from the aim, and z from the host's top. The line of flight crosses x = y = 0 at z = 4.05.", "cell": [[11.067, 11.067, 0.0], [-11.067, 11.067, 0.0], [0.0, 0.0, 25.2]], "r²SCAN_gap_on_these_k-points_eV": 1.34, "atoms": ["H 2.86 3.68 2.06", "H -2.61 -1.95 2.02", "H -2.41 3.80 1.92", "H 3.13 -1.78 1.91", "O 2.33 3.10 1.50", "O -3.13 -2.54 1.45", "O -2.99 3.17 1.46", "H -0.36 0.60 1.45", "O 2.53 -2.38 1.43", "H 5.36 0.10 1.42", "H -5.71 0.10 1.42", "H -0.16 -5.32 1.38", "Ge -0.77 0.95 0.00", "Ge -5.27 -0.23 -0.02", "Ge 5.80 -0.23 -0.02", "Si 2.00 3.64 -0.04", "Si -2.50 2.71 -0.06", "Si -3.52 -1.96 -0.06", "Ge 0.27 5.39 -0.06", "Ge 0.27 -5.68 -0.06", "Si 3.02 -2.83 -0.09", "Ge -4.32 1.69 -1.21", "Ge -1.70 -0.95 -1.22", "Si 1.24 -3.84 -1.25", "Ge 1.10 1.84 -1.31", "Si -1.54 4.46 -1.33", "Si 3.99 -1.09 -1.35", "Ge -0.19 -2.39 -2.53", "Si 2.57 0.38 -2.59", "Ge -3.00 0.39 -2.79", "Si -0.25 3.15 -2.80", "Si 1.19 -0.99 -3.93", "Ge -1.63 -3.78 -4.00", "Si 3.89 1.75 -4.03", "Si -1.60 1.78 -4.09", "Ge -0.20 0.35 -5.37"]}, "notes_on_the_results": {"doubts": ["The run reached its limit of steps at 453 fs, while an atom was still fast or loose or might rebound, so more might yet have happened."]}, "run_times": ["r²SCAN relaxation in VASP (168 atoms): 2,464 s on 32 vCPUs (AMD EPYC).", "single points of a free atom or molecule in VASP, in several spin states (r²SCAN), 2 runs (1 to 2 atoms): 32 to 48 s each on 16 vCPUs (AMD EPYC, Intel Xeon).", "a leg of a r²SCAN trajectory in VASP, 15 runs (169 atoms): 2,488 to 12,695 s each on 32 vCPUs (AMD EPYC, Intel Xeon).", "single points in VASP (r²SCAN, r²SCAN+rVV10, PBEsol, RPBE), 3 runs (167 to 169 atoms): 693 to 1,560 s each on 32 vCPUs (AMD EPYC, Intel Xeon).", "single points of a free atom or molecule in VASP, in several spin states (r²SCAN, r²SCAN+rVV10, PBEsol, RPBE), 2 runs (1 to 2 atoms): 54 s each on 16 vCPUs (AMD EPYC, Intel Xeon).", "r²SCAN relaxation in VASP, after an impact, 2 runs (167 atoms): 10,559 to 14,768 s each on 32 vCPUs (AMD EPYC, Intel Xeon).", "r²SCAN relaxation in VASP, after an impact (2 atoms): 63 s on 4 vCPUs (AMD EPYC).", "single point in VASP (r²SCAN), 2 runs (167 to 168 atoms): 898 to 1,991 s each on 32 vCPUs (AMD EPYC, Intel Xeon).", "r²SCAN single point in VASP, with Bader's charges by critic2 (168 atoms): 486 s on 32 vCPUs (AMD EPYC)."]}